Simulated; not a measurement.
{"material": "amorphous Si₀.₆Hf₀.₄O₁.₇₁N₀.₁₉ on 4H-SiC", "family": "amorphous insulators on GaN and silicon carbide", "design": {"channel": "4H-SiC", "host": "Si", "guest": "Hf", "share": 0.4, "nitrogen": 0.1}, "what": "one periodic stack of amorphous Si₀.₆Hf₀.₄O₁.₇₁N₀.₁₉ and 4H-SiC(0001), with two interfaces", "formula": "Hf14C120H24N8O70Si141", "method": "Quenched from the melt with the learned potential PET-MAD, and partly relaxed in r²SCAN with the channel's inner planes held. The barriers use this stack's line-up, HSE06 edges for the channel, and dielectric-dependent PBE0 edges for the vibrating glass. The channel is two mirrored halves, whose backs are capped with hydrogen and face each other across a gap.", "check_against_measurements": {"summary": "Barriers for holes were compared with 18 photoemission values from three groups, mostly of simple oxides on GaN. A change of insulator within one group's values was 0.63 eV off, against 1.03 eV for predicting no change, but among the metal oxides alone it was hardly better than predicting no change. Barriers for electrons failed the same check (1.6 eV off, no better than no change), and oxynitrides, the interface's own dipole and the other properties are unchecked.", "properties": {"barrier for holes": {"bar": "missed, with an error in a change of 0.63 eV, where 0.5 was allowed and predicting no change gives 1.03", "least_change_taken_as_resolved": "0.65 eV"}}, "failed": {"barrier for electrons": "an error in a change of 1.63 eV, against a bar of 0.50 and 1.60 for predicting no change"}}, "known_limit": "Against 12 measured cases on GaN and SiC, ten of this method's conduction edges were within about 0.8 eV, as often high as low. MgO's was about 3 eV too low, and that of an oxide of Al and Ti 1.5 eV too high. So a change in the barrier for electrons between insulators was no better than predicting none.", "caveats": ["By our own rule, a cell is partly crystallised if its cations' strongest Bragg peak is over half a perfect crystal's. Glassy ones have 0.15 to 0.4 of it, and some lie between.", "The hybrid's gaps of these glasses can miss those of real films by about 2 eV either way. Silica's is 9.9 eV against a measured 8.9 (Afanas'ev and Stesmans, 2000), and MgO's barriers on GaN are 2.3 eV for holes and 0.1 for electrons, against a measured 1.2 and 2.8 (Supardan and colleagues, 2019)."], "against_photoemission": "This very pair wasn't compared. In the check's SiO₂ on 4H-SiC, the insulator's conduction edge over the channel's valence edge is 0.13 eV above one group's measured value, and the barrier for holes is 0.88 eV above one group's measured value. Nitrogen moves the valence edge, and this design may miss by another amount.", "quench_ps": 13.8, "partly_crystallised": false, "strongest_bragg_peak_of_the_cations": 0.231, "barriers_ev": {"electrons": 1.253, "holes": 2.778}, "r2scan_gap_at_one_k_point_ev": 3.038, "largest_force_left_ev_angstrom": 0.075, "structure_from_learned_potential": {"lattice_angstrom": [[9.228, 5.328, 0.0], [-9.228, 5.328, 0.0], [0.0, 0.0, 46.129]], "sites_fractional": [["Si", 0.001, 0.4994, 0.592], ["Si", 0.1681, 0.8303, 0.5944], ["Si", 0.001, 0.0048, 0.5957], ["Si", 0.1699, 0.334, 0.5931], ["Si", 0.3278, 0.6641, 0.5945], ["Si", 0.3401, 0.1653, 0.5945], ["Si", 0.5084, 0.4992, 0.5966], ["Si", 0.6632, 0.8319, 0.5939], ["Si", 0.505, 0.9992, 0.5939], ["Si", 0.6697, 0.333, 0.5931], ["Si", 0.8341, 0.6638, 0.5946], ["Si", 0.8381, 0.1701, 0.5929], ["C", 0.1665, 0.6663, 0.5788], ["C", 0.3354, 0.9974, 0.5809], ["C", 0.171, 0.1657, 0.5811], ["C", 0.3396, 0.5014, 0.5825], ["C", 0.4968, 0.8302, 0.5804], ["C", 0.502, 0.3335, 0.5802], ["C", 0.6687, 0.6672, 0.5812], ["C", 0.833, 0.9991, 0.5807], ["C", 0.6698, 0.1669, 0.5799], ["C", 0.8342, 0.4996, 0.5796], ["C", 0.001, 0.8353, 0.5828], ["C", 0.0037, 0.3345, 0.579], ["Si", 0.1669, 0.667, 0.5389], ["Si", 0.3336, 0.9993, 0.5398], ["Si", 0.1676, 0.1662, 0.5399], ["Si", 0.3351, 0.5004, 0.5403], ["Si", 0.4989, 0.8328, 0.5395], ["Si", 0.4999, 0.3336, 0.5396], ["Si", 0.6667, 0.6664, 0.54], ["Si", 0.8332, 0.9995, 0.5397], ["Si", 0.6671, 0.1668, 0.5393], ["Si", 0.8331, 0.4998, 0.5392], ["Si", 1.0, 0.8339, 0.5404], ["Si", 0.0004, 0.3335, 0.5388], ["C", 0.1667, 0.5, 0.526], ["C", 0.3333, 0.8333, 0.526], ["C", 0.1667, 1.0, 0.526], ["C", 0.3333, 0.3333, 0.526], ["C", 0.5, 0.6667, 0.526], ["C", 0.5, 0.1667, 0.526], ["C", 0.6667, 0.5, 0.526], ["C", 0.8333, 0.8333, 0.526], ["C", 0.6667, 1.0, 0.526], ["C", 0.8333, 0.3333, 0.526], ["C", 0.0, 0.6667, 0.526], ["C", 0.0, 0.1667, 0.526], ["Si", 0.1667, 0.5, 0.4849], ["Si", 0.3333, 0.8333, 0.4849], ["Si", 0.1667, 1.0, 0.4849], ["Si", 0.3333, 0.3333, 0.4849], ["Si", 0.5, 0.6667, 0.4849], ["Si", 0.5, 0.1667, 0.4849], ["Si", 0.6667, 0.5, 0.4849], ["Si", 0.8333, 0.8333, 0.4849], ["Si", 0.6667, 1.0, 0.4849], ["Si", 0.8333, 0.3333, 0.4849], ["Si", 0.0, 0.6667, 0.4849], ["Si", 0.0, 0.1667, 0.4849], ["C", 0.1667, 0.6667, 0.4712], ["C", 0.3333, 0.0, 0.4712], ["C", 0.1667, 0.1667, 0.4712], ["C", 0.3333, 0.5, 0.4712], ["C", 0.5, 0.8333, 0.4712], ["C", 0.5, 0.3333, 0.4712], ["C", 0.6667, 0.6667, 0.4712], ["C", 0.8333, 0.0, 0.4712], ["C", 0.6667, 0.1667, 0.4712], ["C", 0.8333, 0.5, 0.4712], ["C", 0.0, 0.8333, 0.4712], ["C", 0.0, 0.3333, 0.4712], ["Si", 0.1667, 0.6667, 0.4303], ["Si", 0.3333, 0.0, 0.4303], ["Si", 0.1667, 0.1667, 0.4303], ["Si", 0.3333, 0.5, 0.4303], ["Si", 0.5, 0.8333, 0.4303], ["Si", 0.5, 0.3333, 0.4303], ["Si", 0.6667, 0.6667, 0.4303], ["Si", 0.8333, 0.0, 0.4303], ["Si", 0.6667, 0.1667, 0.4303], ["Si", 0.8333, 0.5, 0.4303], ["Si", 0.0, 0.8333, 0.4303], ["Si", 0.0, 0.3333, 0.4303], ["C", 1.0, 0.5, 0.4168], ["C", 0.1667, 0.8333, 0.4168], ["C", 0.0, 0.0, 0.4168], ["C", 0.1667, 0.3333, 0.4168], ["C", 0.3333, 0.6667, 0.4168], ["C", 0.3333, 0.1667, 0.4168], ["C", 0.5, 0.5, 0.4168], ["C", 0.6667, 0.8333, 0.4168], ["C", 0.5, 1.0, 0.4168], ["C", 0.6667, 0.3333, 0.4168], ["C", 0.8333, 0.6667, 0.4168], ["C", 0.8333, 0.1667, 0.4168], ["Si", 1.0, 0.5, 0.3757], ["Si", 0.1667, 0.8333, 0.3757], ["Si", 0.0, 0.0, 0.3757], ["Si", 0.1667, 0.3333, 0.3757], ["Si", 0.3333, 0.6667, 0.3757], ["Si", 0.3333, 0.1667, 0.3757], ["Si", 0.5, 0.5, 0.3757], ["Si", 0.6667, 0.8333, 0.3757], ["Si", 0.5, 1.0, 0.3757], ["Si", 0.6667, 0.3333, 0.3757], ["Si", 0.8333, 0.6667, 0.3757], ["Si", 0.8333, 0.1667, 0.3757], ["C", 0.1667, 0.6667, 0.3621], ["C", 0.3333, 0.0, 0.3621], ["C", 0.1667, 0.1667, 0.3621], ["C", 0.3333, 0.5, 0.3621], ["C", 0.5, 0.8333, 0.3621], ["C", 0.5, 0.3333, 0.3621], ["C", 0.6667, 0.6667, 0.3621], ["C", 0.8333, 0.0, 0.3621], ["C", 0.6667, 0.1667, 0.3621], ["C", 0.8333, 0.5, 0.3621], ["C", 0.0, 0.8333, 0.3621], ["C", 0.0, 0.3333, 0.3621], ["H", 0.1667, 0.6667, 0.3389], ["H", 0.3333, 0.0, 0.3389], ["H", 0.1667, 0.1667, 0.3389], ["H", 0.3333, 0.5, 0.3389], ["H", 0.5, 0.8333, 0.3389], ["H", 0.5, 0.3333, 0.3389], ["H", 0.6667, 0.6667, 0.3389], ["H", 0.8333, 0.0, 0.3389], ["H", 0.6667, 0.1667, 0.3389], ["H", 0.8333, 0.5, 0.3389], ["H", 0.0, 0.8333, 0.3389], ["H", 0.0, 0.3333, 0.3389], ["Si", 0.9977, 0.5056, 0.0021], ["Si", 0.168, 0.8412, 0.9999], ["Si", 0.9986, 0.005, 0.0001], ["Si", 0.1639, 0.334, 0.0029], ["Si", 0.324, 0.6624, 0.0008], ["Si", 0.3288, 0.1699, 0.0003], ["Si", 0.497, 0.5043, 0.0003], ["Si", 0.6626, 0.8353, 0.999], ["Si", 0.4984, 0.0045, 0.999], ["Si", 0.6638, 0.3362, 0.0006], ["Si", 0.8306, 0.6735, 0.9968], ["Si", 0.8301, 0.1729, 0.9978], ["C", 0.1644, 0.6712, 0.014], ["C", 0.3333, 0.0056, 0.0137], ["C", 0.1635, 0.1674, 0.0155], ["C", 0.3304, 0.5017, 0.0147], ["C", 0.4943, 0.8319, 0.0126], ["C", 0.4968, 0.3364, 0.0131], ["C", 0.6662, 0.6708, 0.0128], ["C", 0.8298, 0.0035, 0.0122], ["C", 0.6649, 0.1697, 0.0137], ["C", 0.8311, 0.5065, 0.013], ["C", 0.9972, 0.836, 0.0122], ["C", 0.9969, 0.3371, 0.0137], ["Si", 0.1667, 0.6677, 0.055], ["Si", 0.3336, 0.0013, 0.0545], ["Si", 0.1661, 0.1662, 0.0554], ["Si", 0.3333, 0.5006, 0.0552], ["Si", 0.4991, 0.8329, 0.0541], ["Si", 0.4992, 0.3334, 0.0544], ["Si", 0.6674, 0.6678, 0.0541], ["Si", 0.8325, 0.0006, 0.0539], ["Si", 0.6664, 0.167, 0.0543], ["Si", 0.8329, 0.5018, 0.0544], ["Si", 0.999, 0.8335, 0.0539], ["Si", 0.9987, 0.3333, 0.0547], ["C", 0.1667, 0.5, 0.0681], ["C", 0.3333, 0.8333, 0.0681], ["C", 0.1667, 1.0, 0.0681], ["C", 0.3333, 0.3333, 0.0681], ["C", 0.5, 0.6667, 0.0681], ["C", 0.5, 0.1667, 0.0681], ["C", 0.6667, 0.5, 0.0681], ["C", 0.8333, 0.8333, 0.0681], ["C", 0.6667, 1.0, 0.0681], ["C", 0.8333, 0.3333, 0.0681], ["C", 0.0, 0.6667, 0.0681], ["C", 0.0, 0.1667, 0.0681], ["Si", 0.1667, 0.5, 0.1092], ["Si", 0.3333, 0.8333, 0.1092], ["Si", 0.1667, 1.0, 0.1092], ["Si", 0.3333, 0.3333, 0.1092], ["Si", 0.5, 0.6667, 0.1092], ["Si", 0.5, 0.1667, 0.1092], ["Si", 0.6667, 0.5, 0.1092], ["Si", 0.8333, 0.8333, 0.1092], ["Si", 0.6667, 1.0, 0.1092], ["Si", 0.8333, 0.3333, 0.1092], ["Si", 0.0, 0.6667, 0.1092], ["Si", 0.0, 0.1667, 0.1092], ["C", 0.1667, 0.6667, 0.1228], ["C", 0.3333, 0.0, 0.1228], ["C", 0.1667, 0.1667, 0.1228], ["C", 0.3333, 0.5, 0.1228], ["C", 0.5, 0.8333, 0.1228], ["C", 0.5, 0.3333, 0.1228], ["C", 0.6667, 0.6667, 0.1228], ["C", 0.8333, 0.0, 0.1228], ["C", 0.6667, 0.1667, 0.1228], ["C", 0.8333, 0.5, 0.1228], ["C", 0.0, 0.8333, 0.1228], ["C", 0.0, 0.3333, 0.1228], ["Si", 0.1667, 0.6667, 0.1638], ["Si", 0.3333, 0.0, 0.1638], ["Si", 0.1667, 0.1667, 0.1638], ["Si", 0.3333, 0.5, 0.1638], ["Si", 0.5, 0.8333, 0.1638], ["Si", 0.5, 0.3333, 0.1638], ["Si", 0.6667, 0.6667, 0.1638], ["Si", 0.8333, 0.0, 0.1638], ["Si", 0.6667, 0.1667, 0.1638], ["Si", 0.8333, 0.5, 0.1638], ["Si", 0.0, 0.8333, 0.1638], ["Si", 0.0, 0.3333, 0.1638], ["C", 1.0, 0.5, 0.1773], ["C", 0.1667, 0.8333, 0.1773], ["C", 0.0, 0.0, 0.1773], ["C", 0.1667, 0.3333, 0.1773], ["C", 0.3333, 0.6667, 0.1773], ["C", 0.3333, 0.1667, 0.1773], ["C", 0.5, 0.5, 0.1773], ["C", 0.6667, 0.8333, 0.1773], ["C", 0.5, 1.0, 0.1773], ["C", 0.6667, 0.3333, 0.1773], ["C", 0.8333, 0.6667, 0.1773], ["C", 0.8333, 0.1667, 0.1773], ["Si", 1.0, 0.5, 0.2183], ["Si", 0.1667, 0.8333, 0.2183], ["Si", 0.0, 0.0, 0.2183], ["Si", 0.1667, 0.3333, 0.2183], ["Si", 0.3333, 0.6667, 0.2183], ["Si", 0.3333, 0.1667, 0.2183], ["Si", 0.5, 0.5, 0.2183], ["Si", 0.6667, 0.8333, 0.2183], ["Si", 0.5, 1.0, 0.2183], ["Si", 0.6667, 0.3333, 0.2183], ["Si", 0.8333, 0.6667, 0.2183], ["Si", 0.8333, 0.1667, 0.2183], ["C", 0.1667, 0.6667, 0.232], ["C", 0.3333, 0.0, 0.232], ["C", 0.1667, 0.1667, 0.232], ["C", 0.3333, 0.5, 0.232], ["C", 0.5, 0.8333, 0.232], ["C", 0.5, 0.3333, 0.232], ["C", 0.6667, 0.6667, 0.232], ["C", 0.8333, 0.0, 0.232], ["C", 0.6667, 0.1667, 0.232], ["C", 0.8333, 0.5, 0.232], ["C", 0.0, 0.8333, 0.232], ["C", 0.0, 0.3333, 0.232], ["H", 0.1667, 0.6667, 0.2552], ["H", 0.3333, 0.0, 0.2552], ["H", 0.1667, 0.1667, 0.2552], ["H", 0.3333, 0.5, 0.2552], ["H", 0.5, 0.8333, 0.2552], ["H", 0.5, 0.3333, 0.2552], ["H", 0.6667, 0.6667, 0.2552], ["H", 0.8333, 0.0, 0.2552], ["H", 0.6667, 0.1667, 0.2552], ["H", 0.8333, 0.5, 0.2552], ["H", 0.0, 0.8333, 0.2552], ["H", 0.0, 0.3333, 0.2552], ["Hf", 0.9721, 0.9234, 0.7397], ["O", 0.0011, 0.0372, 0.631], ["O", 0.7716, 0.1451, 0.8453], ["O", 0.1617, 0.8039, 0.6298], ["O", 0.3757, 0.1731, 0.8307], ["Hf", 0.7549, 0.4373, 0.7816], ["Si", 0.5199, 0.1626, 0.8934], ["O", 0.8281, 0.689, 0.9609], ["O", 0.8261, 0.5306, 0.9179], ["O", 0.358, 0.4442, 0.7733], ["O", 0.6461, 0.6486, 0.913], ["O", 0.6698, 0.7952, 0.7103], ["Si", 0.4644, 0.6838, 0.8392], ["O", 0.8945, 0.806, 0.9028], ["O", 0.0557, 0.6009, 0.74], ["O", 0.2105, 0.6766, 0.7873], ["Si", 0.9849, 0.2367, 0.7095], ["O", 0.1737, 0.075, 0.7299], ["O", 0.0863, 0.0468, 0.8218], ["O", 0.4247, 0.9283, 0.7741], ["O", 0.5286, 0.0574, 0.8692], ["O", 0.7425, 0.4394, 0.7367], ["O", 0.8198, 0.6352, 0.6298], ["O", 0.0036, 0.5166, 0.9653], ["O", 0.5459, 0.3146, 0.8805], ["Si", 0.5176, 0.1675, 0.6433], ["O", 0.1327, 0.3237, 0.7282], ["O", 0.8353, 0.8649, 0.8379], ["O", 0.1659, 0.3208, 0.9676], ["N", 0.899, 0.0602, 0.7215], ["O", 0.0287, 0.23, 0.676], ["Hf", 0.3287, 0.8955, 0.9341], ["Si", 0.8657, 0.2199, 0.8164], ["Si", 0.0067, 0.1873, 0.6426], ["O", 0.3026, 0.9052, 0.7183], ["Hf", 0.4985, 0.3788, 0.8445], ["O", 0.469, 0.218, 0.7376], ["Si", 0.1668, 0.3605, 0.9068], ["O", 0.6458, 0.6242, 0.7593], ["N", 0.7231, 0.4971, 0.6821], ["Hf", 0.7377, 0.8033, 0.8756], ["N", 0.5288, 0.018, 0.6314], ["Hf", 0.636, 0.233, 0.7131], ["O", 0.37, 0.0659, 0.9102], ["O", 0.3038, 0.1731, 0.9646], ["Hf", 0.6655, 0.008, 0.9384], ["O", 0.6534, 0.8348, 0.9627], ["O", 0.9359, 0.6073, 0.7903], ["Hf", 0.6837, 0.6096, 0.7147], ["Hf", 0.9384, 0.5475, 0.7046], ["Hf", 0.4821, 0.6454, 0.9349], ["N", 0.4991, 0.9995, 0.9626], ["Si", 0.2451, 0.1722, 0.8139], ["O", 0.4754, 0.8246, 0.9207], ["Si", 0.7341, 0.9722, 0.7063], ["O", 0.8818, 0.0917, 0.8017], ["O", 0.2683, 0.1689, 0.7792], ["N", 0.6616, 0.33, 0.6306], ["O", 0.6313, 0.4288, 0.813], ["O", 0.1527, 0.3211, 0.6282], ["Hf", 0.2914, 0.2933, 0.7413], ["O", 0.1508, 0.2099, 0.9189], ["Si", 0.1747, 0.4021, 0.8417], ["O", 0.472, 0.726, 0.8046], ["Si", 0.161, 0.1781, 0.9529], ["O", 0.1035, 0.63, 0.6767], ["Si", 0.5877, 0.9176, 0.6511], ["O", 0.2906, 0.6289, 0.9636], ["O", 0.3267, 0.496, 0.9108], ["O", 0.03, 0.3549, 0.8232], ["O", 0.0117, 0.5124, 0.6273], ["O", 0.5215, 0.1727, 0.678], ["Si", 0.1479, 0.6533, 0.6428], ["O", 0.1179, 0.8509, 0.7648], ["N", 0.8221, 0.1833, 0.9609], ["O", 0.1801, 0.8476, 0.9651], ["O", 0.0195, 0.0304, 0.9645], ["O", 0.7445, 0.9945, 0.8933], ["N", 0.5682, 0.836, 0.8567], ["O", 0.7932, 0.2834, 0.7941], ["O", 0.8994, 0.8891, 0.7794], ["Si", 0.6499, 0.011, 0.8651], ["O", 0.8641, 0.183, 0.628], ["Si", 0.1409, 0.5698, 0.9422], ["O", 0.541, 0.4979, 0.632], ["Si", 0.4784, 0.5771, 0.7552], ["O", 0.4898, 0.5204, 0.9657], ["O", 0.1774, 0.6938, 0.9198], ["Si", 0.3827, 0.7653, 0.7819], ["O", 0.3691, 0.158, 0.6297], ["O", 0.0628, 0.4142, 0.9236], ["O", 0.6375, 0.8309, 0.629], ["O", 0.2893, 0.5737, 0.8441], ["O", 0.1198, 0.3316, 0.8733], ["Hf", 0.4355, 0.8366, 0.7145], ["Si", 0.919, 0.9655, 0.8103], ["O", 0.7327, 0.0056, 0.6716], ["Si", 0.6857, 0.4909, 0.6458], ["O", 0.9038, 0.7321, 0.7183], ["Hf", 0.8123, 0.3555, 0.9381], ["O", 0.6747, 0.3524, 0.9656], ["O", 0.5447, 0.5917, 0.8498], ["O", 0.883, 0.3209, 0.7082], ["O", 0.4269, 0.7035, 0.7513], ["N", 0.6168, 0.0268, 0.7202], ["O", 0.2946, 0.6563, 0.6297], ["Hf", 0.3176, 0.0167, 0.7531], ["O", 0.4594, 0.8133, 0.6735], ["Si", 0.0792, 0.6841, 0.7705], ["Si", 0.81, 0.6701, 0.9251], ["O", 0.4524, 0.4931, 0.7224], ["O", 0.2719, 0.3312, 0.8283], ["O", 0.6615, 0.1917, 0.914]]}, "structure_after_r2scan": {"lattice_angstrom": [[9.228, 5.328, 0.0], [-9.228, 5.328, 0.0], [0.0, 0.0, 46.129]], "sites_fractional": [["Si", 0.0012, 0.4976, 0.5919], ["Si", 0.1681, 0.8284, 0.5945], ["Si", 0.0019, 0.0023, 0.5952], ["Si", 0.1705, 0.3323, 0.5933], ["Si", 0.3285, 0.6625, 0.5944], ["Si", 0.3413, 0.1637, 0.5949], ["Si", 0.5094, 0.4981, 0.5965], ["Si", 0.6641, 0.8305, 0.5937], ["Si", 0.5059, 0.9977, 0.594], ["Si", 0.6702, 0.3311, 0.593], ["Si", 0.8349, 0.6627, 0.5942], ["Si", 0.8393, 0.1682, 0.5931], ["C", 0.167, 0.6648, 0.5788], ["C", 0.3357, 0.9958, 0.5812], ["C", 0.1724, 0.1647, 0.5812], ["C", 0.34, 0.4999, 0.5827], ["C", 0.4975, 0.8288, 0.5805], ["C", 0.5023, 0.332, 0.5803], ["C", 0.6695, 0.6663, 0.5811], ["C", 0.8336, 0.9975, 0.5806], ["C", 0.6709, 0.1654, 0.5801], ["C", 0.8348, 0.4981, 0.5795], ["C", 0.0019, 0.8337, 0.5826], ["C", 0.0043, 0.3331, 0.5791], ["Si", 0.167, 0.6667, 0.5389], ["Si", 0.3336, 0.9989, 0.5399], ["Si", 0.1681, 0.1661, 0.5399], ["Si", 0.3351, 0.5001, 0.5403], ["Si", 0.4988, 0.8325, 0.5396], ["Si", 0.4998, 0.3333, 0.5397], ["Si", 0.6668, 0.6663, 0.5399], ["Si", 0.8333, 0.9993, 0.5397], ["Si", 0.6676, 0.1666, 0.5393], ["Si", 0.8332, 0.4994, 0.5391], ["Si", 0.0001, 0.8336, 0.5402], ["Si", 0.0005, 0.3333, 0.5389], ["C", 0.1667, 0.5, 0.526], ["C", 0.3333, 0.8333, 0.526], ["C", 0.1667, 1.0, 0.526], ["C", 0.3333, 0.3333, 0.526], ["C", 0.5, 0.6667, 0.526], ["C", 0.5, 0.1667, 0.526], ["C", 0.6667, 0.5, 0.526], ["C", 0.8333, 0.8333, 0.526], ["C", 0.6667, 1.0, 0.526], ["C", 0.8333, 0.3333, 0.526], ["C", 0.0, 0.6667, 0.526], ["C", 0.0, 0.1667, 0.526], ["Si", 0.1667, 0.5, 0.4849], ["Si", 0.3333, 0.8333, 0.4849], ["Si", 0.1667, 1.0, 0.4849], ["Si", 0.3333, 0.3333, 0.4849], ["Si", 0.5, 0.6667, 0.4849], ["Si", 0.5, 0.1667, 0.4849], ["Si", 0.6667, 0.5, 0.4849], ["Si", 0.8333, 0.8333, 0.4849], ["Si", 0.6667, 1.0, 0.4849], ["Si", 0.8333, 0.3333, 0.4849], ["Si", 0.0, 0.6667, 0.4849], ["Si", 0.0, 0.1667, 0.4849], ["C", 0.1667, 0.6667, 0.4712], ["C", 0.3333, 0.0, 0.4712], ["C", 0.1667, 0.1667, 0.4712], ["C", 0.3333, 0.5, 0.4712], ["C", 0.5, 0.8333, 0.4712], ["C", 0.5, 0.3333, 0.4712], ["C", 0.6667, 0.6667, 0.4712], ["C", 0.8333, 0.0, 0.4712], ["C", 0.6667, 0.1667, 0.4712], ["C", 0.8333, 0.5, 0.4712], ["C", 0.0, 0.8333, 0.4712], ["C", 0.0, 0.3333, 0.4712], ["Si", 0.1667, 0.6667, 0.4303], ["Si", 0.3333, 0.0, 0.4303], ["Si", 0.1667, 0.1667, 0.4303], ["Si", 0.3333, 0.5, 0.4303], ["Si", 0.5, 0.8333, 0.4303], ["Si", 0.5, 0.3333, 0.4303], ["Si", 0.6667, 0.6667, 0.4303], ["Si", 0.8333, 0.0, 0.4303], ["Si", 0.6667, 0.1667, 0.4303], ["Si", 0.8333, 0.5, 0.4303], ["Si", 0.0, 0.8333, 0.4303], ["Si", 0.0, 0.3333, 0.4303], ["C", 1.0, 0.5, 0.4168], ["C", 0.1667, 0.8333, 0.4168], ["C", 0.0, 0.0, 0.4168], ["C", 0.1667, 0.3333, 0.4168], ["C", 0.3333, 0.6667, 0.4168], ["C", 0.3333, 0.1667, 0.4168], ["C", 0.5, 0.5, 0.4168], ["C", 0.6667, 0.8333, 0.4168], ["C", 0.5, 1.0, 0.4168], ["C", 0.6667, 0.3333, 0.4168], ["C", 0.8333, 0.6667, 0.4168], ["C", 0.8333, 0.1667, 0.4168], ["Si", 1.0, 0.5, 0.3757], ["Si", 0.1667, 0.8333, 0.3757], ["Si", 0.0, 0.0, 0.3757], ["Si", 0.1667, 0.3333, 0.3757], ["Si", 0.3333, 0.6667, 0.3757], ["Si", 0.3333, 0.1667, 0.3757], ["Si", 0.5, 0.5, 0.3757], ["Si", 0.6667, 0.8333, 0.3757], ["Si", 0.5, 1.0, 0.3757], ["Si", 0.6667, 0.3333, 0.3757], ["Si", 0.8333, 0.6667, 0.3757], ["Si", 0.8333, 0.1667, 0.3757], ["C", 0.1667, 0.6667, 0.3621], ["C", 0.3333, 0.0, 0.3621], ["C", 0.1667, 0.1667, 0.3621], ["C", 0.3333, 0.5, 0.3621], ["C", 0.5, 0.8333, 0.3621], ["C", 0.5, 0.3333, 0.3621], ["C", 0.6667, 0.6667, 0.3621], ["C", 0.8333, 0.0, 0.3621], ["C", 0.6667, 0.1667, 0.3621], ["C", 0.8333, 0.5, 0.3621], ["C", 0.0, 0.8333, 0.3621], ["C", 0.0, 0.3333, 0.3621], ["H", 0.1667, 0.6667, 0.3389], ["H", 0.3333, 0.0, 0.3389], ["H", 0.1667, 0.1667, 0.3389], ["H", 0.3333, 0.5, 0.3389], ["H", 0.5, 0.8333, 0.3389], ["H", 0.5, 0.3333, 0.3389], ["H", 0.6667, 0.6667, 0.3389], ["H", 0.8333, 0.0, 0.3389], ["H", 0.6667, 0.1667, 0.3389], ["H", 0.8333, 0.5, 0.3389], ["H", 0.0, 0.8333, 0.3389], ["H", 0.0, 0.3333, 0.3389], ["Si", 0.9979, 0.5032, 0.002], ["Si", 0.1676, 0.8386, 0.9998], ["Si", 0.9986, 0.003, 0.0003], ["Si", 0.1644, 0.3324, 0.0029], ["Si", 0.3239, 0.6605, 0.001], ["Si", 0.3289, 0.1678, 0.0004], ["Si", 0.4968, 0.5023, 0.0004], ["Si", 0.6626, 0.8327, 0.9993], ["Si", 0.4981, 0.0022, 0.9989], ["Si", 0.6637, 0.3342, 0.0006], ["Si", 0.8307, 0.6711, 0.9972], ["Si", 0.8298, 0.1701, 0.9981], ["C", 0.164, 0.6692, 0.014], ["C", 0.3329, 0.0034, 0.0136], ["C", 0.1637, 0.166, 0.0155], ["C", 0.3303, 0.5001, 0.0147], ["C", 0.4943, 0.8302, 0.0126], ["C", 0.4969, 0.3347, 0.013], ["C", 0.6661, 0.6685, 0.0129], ["C", 0.8299, 0.0011, 0.0123], ["C", 0.6644, 0.1679, 0.0138], ["C", 0.8314, 0.5045, 0.0129], ["C", 0.9975, 0.8345, 0.0122], ["C", 0.9975, 0.3354, 0.0137], ["Si", 0.1666, 0.6674, 0.0549], ["Si", 0.3336, 0.001, 0.0544], ["Si", 0.1661, 0.1659, 0.0554], ["Si", 0.3332, 0.5003, 0.0552], ["Si", 0.4988, 0.8324, 0.0541], ["Si", 0.4992, 0.333, 0.0544], ["Si", 0.6672, 0.6673, 0.0541], ["Si", 0.8325, 0.0002, 0.0539], ["Si", 0.6662, 0.1665, 0.0542], ["Si", 0.833, 0.5013, 0.0543], ["Si", 0.9992, 0.8332, 0.0539], ["Si", 0.9988, 0.333, 0.0547], ["C", 0.1667, 0.5, 0.0681], ["C", 0.3333, 0.8333, 0.0681], ["C", 0.1667, 1.0, 0.0681], ["C", 0.3333, 0.3333, 0.0681], ["C", 0.5, 0.6667, 0.0681], ["C", 0.5, 0.1667, 0.0681], ["C", 0.6667, 0.5, 0.0681], ["C", 0.8333, 0.8333, 0.0681], ["C", 0.6667, 1.0, 0.0681], ["C", 0.8333, 0.3333, 0.0681], ["C", 0.0, 0.6667, 0.0681], ["C", 0.0, 0.1667, 0.0681], ["Si", 0.1667, 0.5, 0.1092], ["Si", 0.3333, 0.8333, 0.1092], ["Si", 0.1667, 1.0, 0.1092], ["Si", 0.3333, 0.3333, 0.1092], ["Si", 0.5, 0.6667, 0.1092], ["Si", 0.5, 0.1667, 0.1092], ["Si", 0.6667, 0.5, 0.1092], ["Si", 0.8333, 0.8333, 0.1092], ["Si", 0.6667, 1.0, 0.1092], ["Si", 0.8333, 0.3333, 0.1092], ["Si", 0.0, 0.6667, 0.1092], ["Si", 0.0, 0.1667, 0.1092], ["C", 0.1667, 0.6667, 0.1228], ["C", 0.3333, 0.0, 0.1228], ["C", 0.1667, 0.1667, 0.1228], ["C", 0.3333, 0.5, 0.1228], ["C", 0.5, 0.8333, 0.1228], ["C", 0.5, 0.3333, 0.1228], ["C", 0.6667, 0.6667, 0.1228], ["C", 0.8333, 0.0, 0.1228], ["C", 0.6667, 0.1667, 0.1228], ["C", 0.8333, 0.5, 0.1228], ["C", 0.0, 0.8333, 0.1228], ["C", 0.0, 0.3333, 0.1228], ["Si", 0.1667, 0.6667, 0.1638], ["Si", 0.3333, 0.0, 0.1638], ["Si", 0.1667, 0.1667, 0.1638], ["Si", 0.3333, 0.5, 0.1638], ["Si", 0.5, 0.8333, 0.1638], ["Si", 0.5, 0.3333, 0.1638], ["Si", 0.6667, 0.6667, 0.1638], ["Si", 0.8333, 0.0, 0.1638], ["Si", 0.6667, 0.1667, 0.1638], ["Si", 0.8333, 0.5, 0.1638], ["Si", 0.0, 0.8333, 0.1638], ["Si", 0.0, 0.3333, 0.1638], ["C", 1.0, 0.5, 0.1773], ["C", 0.1667, 0.8333, 0.1773], ["C", 0.0, 0.0, 0.1773], ["C", 0.1667, 0.3333, 0.1773], ["C", 0.3333, 0.6667, 0.1773], ["C", 0.3333, 0.1667, 0.1773], ["C", 0.5, 0.5, 0.1773], ["C", 0.6667, 0.8333, 0.1773], ["C", 0.5, 1.0, 0.1773], ["C", 0.6667, 0.3333, 0.1773], ["C", 0.8333, 0.6667, 0.1773], ["C", 0.8333, 0.1667, 0.1773], ["Si", 1.0, 0.5, 0.2183], ["Si", 0.1667, 0.8333, 0.2183], ["Si", 0.0, 0.0, 0.2183], ["Si", 0.1667, 0.3333, 0.2183], ["Si", 0.3333, 0.6667, 0.2183], ["Si", 0.3333, 0.1667, 0.2183], ["Si", 0.5, 0.5, 0.2183], ["Si", 0.6667, 0.8333, 0.2183], ["Si", 0.5, 1.0, 0.2183], ["Si", 0.6667, 0.3333, 0.2183], ["Si", 0.8333, 0.6667, 0.2183], ["Si", 0.8333, 0.1667, 0.2183], ["C", 0.1667, 0.6667, 0.232], ["C", 0.3333, 0.0, 0.232], ["C", 0.1667, 0.1667, 0.232], ["C", 0.3333, 0.5, 0.232], ["C", 0.5, 0.8333, 0.232], ["C", 0.5, 0.3333, 0.232], ["C", 0.6667, 0.6667, 0.232], ["C", 0.8333, 0.0, 0.232], ["C", 0.6667, 0.1667, 0.232], ["C", 0.8333, 0.5, 0.232], ["C", 0.0, 0.8333, 0.232], ["C", 0.0, 0.3333, 0.232], ["H", 0.1667, 0.6667, 0.2552], ["H", 0.3333, 0.0, 0.2552], ["H", 0.1667, 0.1667, 0.2552], ["H", 0.3333, 0.5, 0.2552], ["H", 0.5, 0.8333, 0.2552], ["H", 0.5, 0.3333, 0.2552], ["H", 0.6667, 0.6667, 0.2552], ["H", 0.8333, 0.0, 0.2552], ["H", 0.6667, 0.1667, 0.2552], ["H", 0.8333, 0.5, 0.2552], ["H", 0.0, 0.8333, 0.2552], ["H", 0.0, 0.3333, 0.2552], ["Hf", 0.9797, 0.9071, 0.7402], ["O", 0.0031, 0.0314, 0.6307], ["O", 0.77, 0.1335, 0.8455], ["O", 0.1607, 0.8004, 0.63], ["O", 0.3711, 0.1582, 0.8321], ["Hf", 0.7525, 0.423, 0.7809], ["Si", 0.5241, 0.1547, 0.8933], ["O", 0.828, 0.6852, 0.9613], ["O", 0.8262, 0.5251, 0.9183], ["O", 0.3645, 0.4235, 0.7741], ["O", 0.6464, 0.6425, 0.9138], ["O", 0.6633, 0.7773, 0.7092], ["Si", 0.4634, 0.668, 0.8402], ["O", 0.8952, 0.7988, 0.9032], ["O", 0.0565, 0.5827, 0.7392], ["O", 0.2126, 0.6499, 0.7862], ["Si", 0.9888, 0.2182, 0.7097], ["O", 0.1814, 0.055, 0.7307], ["O", 0.0801, 0.0425, 0.8235], ["O", 0.4272, 0.907, 0.7766], ["O", 0.528, 0.0447, 0.8697], ["O", 0.7457, 0.4201, 0.7356], ["O", 0.8221, 0.6345, 0.6294], ["O", 0.0033, 0.5115, 0.9652], ["O", 0.5545, 0.3071, 0.8798], ["Si", 0.5214, 0.1658, 0.6438], ["O", 0.1369, 0.3015, 0.7287], ["O", 0.831, 0.8454, 0.8374], ["O", 0.1676, 0.3182, 0.9676], ["N", 0.9015, 0.04, 0.7213], ["O", 0.0331, 0.2131, 0.6763], ["Hf", 0.3285, 0.8903, 0.934], ["Si", 0.8611, 0.2034, 0.816], ["Si", 0.0092, 0.1805, 0.6425], ["O", 0.3087, 0.8847, 0.7207], ["Hf", 0.499, 0.3656, 0.8443], ["O", 0.4749, 0.1969, 0.74], ["Si", 0.1676, 0.3552, 0.9068], ["O", 0.6524, 0.6049, 0.7597], ["N", 0.7308, 0.4958, 0.6812], ["Hf", 0.7389, 0.7924, 0.8758], ["N", 0.532, 0.0163, 0.6317], ["Hf", 0.6382, 0.211, 0.7143], ["O", 0.3742, 0.0633, 0.9103], ["O", 0.3041, 0.1692, 0.9648], ["Hf", 0.6667, 0.0026, 0.9386], ["O", 0.6536, 0.831, 0.963], ["O", 0.938, 0.5844, 0.79], ["Hf", 0.6854, 0.5967, 0.7137], ["Hf", 0.9385, 0.5315, 0.7041], ["Hf", 0.4818, 0.641, 0.9353], ["N", 0.4994, 0.9946, 0.9624], ["Si", 0.2414, 0.1586, 0.815], ["O", 0.4758, 0.8211, 0.9207], ["Si", 0.7358, 0.9565, 0.7063], ["O", 0.8687, 0.0701, 0.8014], ["O", 0.264, 0.1478, 0.7804], ["N", 0.6631, 0.3276, 0.6306], ["O", 0.6291, 0.4134, 0.8124], ["O", 0.1536, 0.3173, 0.6285], ["Hf", 0.2959, 0.2718, 0.742], ["O", 0.1524, 0.2051, 0.9191], ["Si", 0.1725, 0.3891, 0.8416], ["O", 0.4743, 0.7028, 0.8051], ["Si", 0.162, 0.1749, 0.9531], ["O", 0.1059, 0.6229, 0.6768], ["Si", 0.59, 0.9146, 0.651], ["O", 0.2903, 0.6253, 0.9636], ["O", 0.3274, 0.4911, 0.9108], ["O", 0.0276, 0.3357, 0.8226], ["O", 0.0117, 0.5097, 0.6273], ["O", 0.5287, 0.1686, 0.6788], ["Si", 0.1481, 0.6501, 0.6426], ["O", 0.1217, 0.8296, 0.7658], ["N", 0.821, 0.178, 0.9612], ["O", 0.1805, 0.8432, 0.965], ["O", 0.0193, 0.0286, 0.9647], ["O", 0.7451, 0.9822, 0.8929], ["N", 0.5657, 0.8216, 0.8572], ["O", 0.7888, 0.2683, 0.7939], ["O", 0.9087, 0.8788, 0.7797], ["Si", 0.6484, 0.9977, 0.865], ["O", 0.8668, 0.1786, 0.6284], ["Si", 0.1407, 0.5646, 0.9422], ["O", 0.544, 0.4971, 0.6319], ["Si", 0.4841, 0.5564, 0.756], ["O", 0.4893, 0.517, 0.9657], ["O", 0.1766, 0.6877, 0.9195], ["Si", 0.3859, 0.7425, 0.7824], ["O", 0.3725, 0.1558, 0.6302], ["O", 0.0634, 0.4085, 0.9237], ["O", 0.6389, 0.8277, 0.6288], ["O", 0.287, 0.5609, 0.8443], ["O", 0.1182, 0.3223, 0.8735], ["Hf", 0.439, 0.815, 0.7145], ["Si", 0.9158, 0.9516, 0.8106], ["O", 0.7342, 0.9979, 0.672], ["Si", 0.6892, 0.49, 0.6451], ["O", 0.9042, 0.7157, 0.7195], ["Hf", 0.8124, 0.3499, 0.9383], ["O", 0.6752, 0.3475, 0.9655], ["O", 0.543, 0.5765, 0.851], ["O", 0.8868, 0.3017, 0.7086], ["O", 0.4339, 0.6837, 0.7519], ["N", 0.618, 0.0072, 0.7213], ["O", 0.2951, 0.6541, 0.6297], ["Hf", 0.3222, 0.9954, 0.7553], ["O", 0.4615, 0.8089, 0.6733], ["Si", 0.0817, 0.6616, 0.7703], ["Si", 0.8101, 0.6641, 0.9257], ["O", 0.4572, 0.4734, 0.7231], ["O", 0.2723, 0.3206, 0.8286], ["O", 0.6659, 0.1846, 0.9137]]}, "definitions": "The barrier for holes is the channel's valence edge less the insulator's, and that for electrons is the insulator's conduction edge less the channel's. By our own rule, the glass's valence edge passes over one filled level for every 20 anions, which in oxides usually puts it 0.2 to 0.7 eV under the highest, and with nitrogen can put it further. Its conduction edge passes over up to as many empty levels that are spread over fewer than ten atoms.", "run_times": ["r²SCAN and HSE06 on the channel's crystal (8 atoms): 8 s on 16 vCPUs (Intel Xeon).", "melt, quench and vibrations of the glass with PET-MAD, 6 runs (110 atoms): 2,284 to 2,902 s each on 4 vCPUs (AMD EPYC).", "r²SCAN relaxation of the glass in the DFT code, 6 runs (110 atoms): 137 to 365 s each on 16 vCPUs (AMD EPYC, Intel Xeon).", "levels of the glass in the DFT code, once with HSE06 and twice with dielectric-dependent PBE0, 6 runs (110 atoms): 372 to 637 s each on 16 vCPUs (AMD EPYC, Intel Xeon).", "melt and quench of the insulator on the channel with PET-MAD, 10 runs (281 atoms): 1,074 to 1,912 s each on 16 vCPUs (AMD EPYC, Intel Xeon).", "r²SCAN relaxation of the stack in the DFT code, 10 runs (377 atoms): 269 to 599 s each on 16 vCPUs (AMD EPYC, Intel Xeon)."]}